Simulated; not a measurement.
{"formula": "Y3Co2Ga3", "space_group": "Cmcm", "property": "Bader charges", "method": {"name": "r²SCAN, with Bader's analysis of the density", "program": "our DFT code", "known_error": "In our tests on over 100 crystals, our DFT code's and VASP's mean charges of an element differed by 0.01 e in the median, and by about 0.3 e at most, in perchlorates, where our DFT code's match a calculation with all the electrons."}, "notes": ["Sites are numbered by element in the order of the structure's list, and are given only where an element's atoms differ by 0.05 e or more.", "A Bader charge is not an oxidation state: in a salt it's usually smaller, and in an alloy it also counts how the atoms share the space.", "Our own script averages the atoms' charges, and gives any maximum of the density on a bond between two like atoms of a non-metal or metalloid to those atoms.", "Electrons between the atoms, as in an electride, count as an atom's unless the density has a maximum there.", "The remaining notes are on the crystal's structure and ground state.", "r²SCAN puts the magnetic metals Cr, Fe and Co too low in energy beside many of their compounds, so one that has been made can seem unstable, most of all where that element is among its competing phases.", "r²SCAN can give a metal moments that are too large, or that the real one lacks, and can choose the wrong order."], "caution": "The crystal's structure or ground state is in some doubt; see the notes after the results.", "values": {"mean_charges_e": {"Y": 1.56, "Co": -0.81, "Ga": -1.02}, "charges_of_unlike_sites_e": {"Ga1": -1.51, "Ga2": -0.78}, "mean_basin_volumes_Å3": {"Y": 16.8, "Co": 18.8, "Ga": 23.1}}, "structure": {"cell": {"a": 4.309, "b": 10.259, "c": 14.217}, "sites": [["Y", "4c", 0, 0.116, 0.25], ["Y", "8f", 0, 0.4069, 0.1068], ["Co", "8f", 0, 0.2882, 0.5876], ["Ga", "4c", 0, 0.8145, 0.25], ["Ga", "8f", 0, 0.1196, 0.0411]], "relaxed_in": "r²SCAN", "starting_structure": "a calculated one from the Alexandria database"}, "ground_state": {"method": "r²SCAN", "program": "our DFT code", "energy_above_hull_meV_per_atom": 63, "magnetic_order": "antiferromagnetic"}, "notes_on_the_results": {"notes": ["The remaining notes are on the crystal's structure and ground state.", "A non-collinear magnetic order, of which none was calculated, is likely to be lower.", "In its magnetic order, a distortion shifts atoms by up to 0.03 Å, which is averaged out in the structure that is given."]}, "run_times": {"this_property": ["Our DFT code, r²SCAN single point with Bader charges (32 atoms, 144 k-points, spin-polarised): 4.4 min on 16 vCPUs (AMD EPYC)."]}}